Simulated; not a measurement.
{"formula": "BaFe2Nb2(PO4)6", "space_group": "R3", "property": "electric field gradients and quadrupole couplings", "method": {"name": "r²SCAN+U (U = 2.5 eV on Fe)", "program": "dft", "known_error": "In our tests on 74 crystals, none a known magnet or with a U, 83 quadrupole couplings lay typically 10% from the measured ones, but small ones can be far off, and in four salts with nearly degenerate d orbitals Fe's Mössbauer splittings were mostly 1.6 to 3 times too large."}, "notes": ["The gradients are for atoms at rest. Vzz is the tensor's principal value of largest size. A coupling is the size of eQVzz/h, for the isotope's tabulated quadrupole moment Q (Stone, IAEA, INDC(NDS)-0833, 2021). A site's number counts its element's sites in the structure's order.", "The gradients are those of the magnetic state, whose order, uneven filling of the orbitals or slight distortion can give a site a gradient or an asymmetry that the structure's symmetry forbids. Where it makes a site's atoms differ, the largest is given. An NQR line leaves out the hyperfine field of that order, which would split it.", "The remaining notes are on the crystal's structure and ground state.", "In our tests on oxides, the gap in r²SCAN with a U missed measured ones by 0.5 eV on average, and was about as often too wide as too narrow.", "r²SCAN+U can choose the wrong magnetic order, or give one to a crystal that really has none."], "caution": "The crystal's structure or ground state is in some doubt; see the notes after the results.", "values": {"sites": {"Ba": {"Vzz_1e21_V_per_m2": -22.4, "asymmetry": 0.0, "isotope": "137Ba", "quadrupole_coupling_size_MHz": 128, "highest_NQR_line_MHz": 63.8}, "Fe1": {"Vzz_1e21_V_per_m2": -0.29, "asymmetry": 0.0}, "Fe2": {"Vzz_1e21_V_per_m2": 0.38, "asymmetry": 0.0}, "Nb1": {"Vzz_1e21_V_per_m2": -0.149, "asymmetry": 0.0, "Vzz_axis": "along c", "isotope": "93Nb", "quadrupole_coupling_size_MHz": 1.15, "highest_NQR_line_MHz": 0.192}, "Nb2": {"Vzz_1e21_V_per_m2": -3.82, "asymmetry": 0.0, "Vzz_axis": "along c", "isotope": "93Nb", "quadrupole_coupling_size_MHz": 29.5, "highest_NQR_line_MHz": 4.92}, "P1": {"Vzz_1e21_V_per_m2": -3.13, "asymmetry": 0.47}, "P2": {"Vzz_1e21_V_per_m2": -4.12, "asymmetry": 0.54}, "O1": {"Vzz_1e21_V_per_m2": 9.41, "asymmetry": 0.16, "isotope": "17O", "quadrupole_coupling_size_MHz": 5.83, "highest_NQR_line_MHz": 1.74}, "O2": {"Vzz_1e21_V_per_m2": 9.3, "asymmetry": 0.1, "isotope": "17O", "quadrupole_coupling_size_MHz": 5.76, "highest_NQR_line_MHz": 1.72}, "O3": {"Vzz_1e21_V_per_m2": 9.9, "asymmetry": 0.15, "isotope": "17O", "quadrupole_coupling_size_MHz": 6.13, "highest_NQR_line_MHz": 1.83}, "O4": {"Vzz_1e21_V_per_m2": 8.83, "asymmetry": 0.25, "isotope": "17O", "quadrupole_coupling_size_MHz": 5.46, "highest_NQR_line_MHz": 1.62}, "O5": {"Vzz_1e21_V_per_m2": 10.1, "asymmetry": 0.1, "isotope": "17O", "quadrupole_coupling_size_MHz": 6.25, "highest_NQR_line_MHz": 1.87}, "O6": {"Vzz_1e21_V_per_m2": 9.45, "asymmetry": 0.35, "isotope": "17O", "quadrupole_coupling_size_MHz": 5.85, "highest_NQR_line_MHz": 1.72}, "O7": {"Vzz_1e21_V_per_m2": 9.36, "asymmetry": 0.13, "isotope": "17O", "quadrupole_coupling_size_MHz": 5.79, "highest_NQR_line_MHz": 1.73}, "O8": {"Vzz_1e21_V_per_m2": 9.22, "asymmetry": 0.26, "isotope": "17O", "quadrupole_coupling_size_MHz": 5.71, "highest_NQR_line_MHz": 1.69}}}, "structure": {"cell": {"a": 8.392, "c": 23.527}, "sites": [["Ba", "3a", 0, 0, -0.0006], ["Fe", "3a", 0, 0, 0.1477], ["Fe", "3a", 0, 0, 0.6463], ["Nb", "3a", 0, 0, 0.3474], ["Nb", "3a", 0, 0, 0.8472], ["P", "9b", 0.0068, 0.2898, 0.7444], ["P", "9b", 0.0068, 0.721, 0.2462], ["O", "9b", -0.0014, 0.8151, 0.9012], ["O", "9b", 0.0684, 0.2184, 0.3933], ["O", "9b", 0.0314, 0.8255, 0.1922], ["O", "9b", 0.0841, 0.2271, 0.6969], ["O", "9b", 0.1807, 0.73, 0.2657], ["O", "9b", 0.136, 0.4913, 0.7573], ["O", "9b", 0.1587, 0.4658, 0.4662], ["O", "9b", 0.1914, 0.7422, 0.9626]], "relaxed_in": "r²SCAN+U (U = 2.5 eV on Fe)", "starting_structure": "a calculated one from the Materials Project"}, "ground_state": {"method": "r²SCAN+U", "program": "dft", "energy_above_hull_meV_per_atom": 17, "magnetic_order": "ferrimagnetic"}, "notes_on_the_results": {"notes": ["By Löwdin's projections, Nb1's d orbitals hold 2.88 electrons, and dxy + dx²−y² − (dxz + dyz)/2 − dz² is −0.01, with z along the axis of Vzz; Nb2's d orbitals hold 2.89 electrons, and dxy + dx²−y² − (dxz + dyz)/2 − dz² is −0.02, with z along the axis of Vzz. These counts move charge from anions to cations, so they compare only between sites with like neighbours, and to about 0.03 electron. A positive imbalance makes Vzz more positive, but uneven p orbitals, which aren't counted, often outweigh it.", "The remaining notes are on the crystal's structure and ground state.", "The crystal lies 17 meV per atom above another structure of this formula, one from the Materials Project in space group P2_1/c.", "Its opposed Fe moments are equal, as in an antiferromagnet, and it counts as ferrimagnetic only because no symmetry relates their sites."]}, "run_times": {"this_property": ["r²SCAN+U single point with electric field gradients (35 atoms, 98 k-points, spin-polarised): 71 s on 16 vCPUs (AMD EPYC).", "r²SCAN+U single point (35 atoms, 98 k-points, spin-polarised): 63 s on 16 vCPUs (AMD EPYC).", "Together these used 36 vCPU-minutes."]}}